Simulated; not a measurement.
{"formula": "K3Np2PuSe6", "space_group": "C2/m", "property": "a calculation that gave no result", "of": {"calculation": "a fit to the energies of spin orders", "settings": {"transition": "Curie"}}, "method": {"name": "a fit to the energies of spin orders, for the crystal as relaxed in r²SCAN+rVV10", "program": "The DFT code for the ground state"}, "notes": ["The remaining notes are on the crystal's structure and ground state.", "A partly filled 5f shell has several states in r²SCAN, and a calculation can end in one that is up to 0.1 eV per atom above the lowest, with another gap and another ranking of the magnetic orders.", "The ground state's moments on neptunium and plutonium are the spins alone, without the orbital moments that spin–orbit coupling brings. The real moments on neptunium and plutonium, and their order, may be quite different, or they may vanish.", "r²SCAN puts the filled 5f levels of neptunium and plutonium too high and the empty ones too low, so the real gap may be much wider than r²SCAN's.", "r²SCAN+rVV10 can choose the wrong magnetic order, or give one to a crystal that really has none."], "structure": {"cell": {"a": 7.442, "b": 12.918, "c": 7.936, "beta": 108.19}, "sites": [["K", "2a", 0, 0, 0], ["K", "4g", 0, 0.3337, 0], ["Np", "4h", 0, 0.167, 0.5], ["Pu", "2d", 0, 0.5, 0.5], ["Se", "4i", 0.239, 0, 0.712], ["Se", "8j", 0.2367, 0.3332, 0.7116]], "relaxed_in": "r²SCAN+rVV10", "starting_structure": "a calculated one from the Alexandria database"}, "ground_state": {"method": "r²SCAN+rVV10", "program": "dft", "energy_above_hull_meV_per_atom": 0, "magnetic_order": "ferromagnetic"}, "notes_on_the_results": {"notes": ["The script that sets up and analyses its runs stopped with an error, which tells nothing about the crystal or the program."]}, "run_times": {"this_calculation": ["r²SCAN+rVV10 single point, 23 runs (spin-polarised): from 98 s (12 atoms, 60 k-points) to 70 min (24 atoms, 32 k-points) on 16 vCPUs, summing to 6.2 h.", "r²SCAN+rVV10 single point, with its SCF unconverged (24 atoms, 30 k-points, spin-polarised): 5.8 min on 16 vCPUs (Intel Xeon).", "UppASD, classical Heisenberg Monte Carlo temperature scan with the model's ground state, unfinished (3 spins and 6 couplings per cell, supercells of some thousands of spins): 21 s on 16 vCPUs (AMD EPYC).", "Together these used 102 vCPU-hours."]}}